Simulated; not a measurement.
{"step": "Hf(MeCp)2* → Hf(cyclo[C(CH2)CHCHCHCH])(MeCp)* + H*", "abbreviations": {"MeCp": "methylcyclopentadienyl, C6H7"}, "face": "HfSi(210)", "about": "Part of a network of reactions for the thermal atomic layer deposition of HfSi on itself. The slab was cut from the crystal at rev-vdW-DF2's lattice (a = 6.878, b = 3.778, c = 5.234 Å), and is 6.0 Å thick, with its lowest 42% of atoms held and Si outermost. In rev-vdW-DF2 it had the lowest surface energy of 39 endings of 9 low-index faces that aren't polar, each in its smallest cell, at chemical potentials midway between those of the film's equilibria with its two neighbouring solids. In rev-vdW-DF2's tests of this slab with Cl, CO and an adatom, a finer k-mesh than the energies' moved an energy of adsorption by up to 0.004 eV (0.2%), a wider cell (where the site was the same) by 0.009 eV (0.5%), and more held layers by 0.07 eV (4.1%), where the percentages are of those energies' mean size.", "method": "Plane-wave PAW DFT in our DFT code. rev-vdW-DF2 made the structures and vibrations, from starts that learned potentials proposed, and r²SCAN+rVV10, optB88-vdW and RPBE are single points on those structures. optB88-vdW is close kin to rev-vdW-DF2, so their agreement shows little, and RPBE has no dispersion, so it binds large fragments too weakly. A star marks what is adsorbed. Each fragment is alone in its cell on a clean face, where a film that grows is crowded and rough. Energies are electronic, with no zero-point energy unless they say so. The slab is Hf48Si48, with its lowest 40 atoms held, in a cell of 2.14 nm² by 25 Å, with a dipole correction. Its k-mesh is 2×2 shifted for structures and 2×2 shifted for energies, which are extrapolated from a Gaussian smearing of 0.2 eV. Each energy had a search for lower electronic states. rev-vdW-DF2's also tested for a magnet, and the other methods have spin only where it found one. Wavenumbers are with the slab held still, so by the reduced mass the stretch of a bond to one of its atoms is too low, by up to about half where that atom is much the lighter. Reactants and products are each at their lowest found, and apart, from runs that aren't among those timed here. Atoms count as bonded within 1.22 times the sum of their covalent radii plus 0.1 Å, and hollows of different stacking aren't told apart.", "search": "The learned potential PET-MAD began 18 scans and 40 guesses with the bonds half made, and refined the lowest, which it also tried at 24 other places. Another learned potential climbed from 32 copies of the lowest tops. DFT tried 4 of the lowest paths, and a lower one may exist. Moves between sites and conformers are taken to be faster than the step. One calculator jumped between all these structures, which is the likely cause of any warning on its trajectory's energy.", "known_errors": ["Against 15 barriers of small molecules on Ru, Rh, Ir and NiAl, derived from measurements (three are those of functionals that match molecular beams, one of them RPBE), the mean absolute error was 0.41 eV (46% of the mean size) in rev-vdW-DF2, 0.50 (55%) in r²SCAN+rVV10, 0.35 (39%) in optB88-vdW and 0.16 (18%) in RPBE. On average rev-vdW-DF2 put the 7 from the gas 0.56 eV (77%) too low, the 5 splittings on the surface 0.29 eV (31%) too low and the 3 recombinations 0.28 eV (22%) too high. In rev-vdW-DF2, 29 differences between them of over 0.2 eV (0.87 on average) were 58% off, and 86% had the right sign. So rev-vdW-DF2 missed our pass mark (0.2 eV and 25%, with differences under 50% off and 85% right in sign). RPBE met it. Trends between faces are barely tested. No measured case had a halogen, a precursor or a large ligand, or was on Mo or a silicide.", "In all 26 whole reactions that were checked against tabulated enthalpies (of metal halides, carbonyls and RuO₄), all four methods put the way from the gaseous precursor to the film too far uphill, by a mean 1.6 to 1.9 eV a molecule (47% to 57% of the mean size). Their spread doesn't show this error, and how it's shared among the steps is unknown.", "A random 162 steps were searched again on PET-MAD alone, about three times as hard and from another seed. In rev-vdW-DF2 its top was over 0.1 eV lower (about 14% of a typical barrier) in 24, and that much higher in 11. Only 10 of the lower ones were converged saddles that lead to the products, and those were at most 0.5 eV lower.", "As a test of the program alone, VASP made r²SCAN+rVV10 single points on the same structures for 1099 steps of smaller fragments without spin. Its barriers differed from our DFT code's by a mean 0.004 eV (0.6% of their mean size), and by at most 0.03."], "outcome": "The top is a saddle that was converged on DFT's forces, with a negative curvature along its mode. DFT relaxations from its two sides gave the structures before and after it. Those could stop at 0.05 eV/Å, so either may be a shelf and no true minimum.", "top_above_the_reactants_eV": {"rev-vdW-DF2": 0.98, "r²SCAN+rVV10": 1.02, "optB88-vdW": 0.91, "RPBE": 0.65, "range": "0.37 eV, 42% of their mean size (0.11 eV without RPBE)"}, "reaction_energy_eV": {"rev-vdW-DF2": -0.23, "r²SCAN+rVV10": -0.17, "optB88-vdW": -0.22, "RPBE": -0.09, "range": "0.14 eV, 79% of their mean size (0.06 eV without RPBE)", "signs": "agree"}, "rates": {"about": "By transition-state theory, at kT/h over the highest in free energy of the top and the two sides, with no tunnelling, diffusion or count of equivalent paths. Where two fragments meet, a constant is per site, and is to be multiplied by both coverages. The adsorbate's atoms vibrate harmonically on a rigid slab, with imaginary modes and those under 50 cm⁻¹ raised to that, which understates the entropy of what is loosely bound.", "°C": [200, 300, 400], "forward": {"rev-vdW-DF2_zero_point_change_to_the_top_eV": -0.08, "rev-vdW-DF2_prefactor_over_the_top_at_300_°C_per_s": "6.1e+12", "log10_rate_constant_per_s": {"rev-vdW-DF2": [3.1, 4.9, 6.1], "r²SCAN+rVV10": [2.8, 4.5, 5.8], "optB88-vdW": [3.9, 5.5, 6.6], "RPBE": [6.6, 7.7, 8.5], "range": [3.8, 3.2, 2.7], "range_without_RPBE": [1.1, 1.0, 0.8]}}, "backward": {"rev-vdW-DF2_zero_point_change_to_the_top_eV": 0.03, "rev-vdW-DF2_prefactor_over_the_top_at_300_°C_per_s": "2.5e+13", "log10_rate_constant_per_s": {"rev-vdW-DF2": [0.1, 2.5, 4.1], "r²SCAN+rVV10": [0.3, 2.7, 4.3], "optB88-vdW": [0.9, 3.2, 4.7], "RPBE": [5.1, 6.6, 7.6], "range": [5.0, 4.1, 3.5], "range_without_RPBE": [0.8, 0.7, 0.6]}}}, "in_rev-vdW-DF2": {"apart": {"Hf(MeCp)2*": "Hf to 3 Hf and 2 Si; C to 1 Hf (×3); H to 1 Hf (×2)", "Hf(cyclo[C(CH2)CHCHCHCH])(MeCp)*": "Hf to 3 Hf and 2 Si; C to 1 Hf (×6); H to 1 Hf", "H*": "H to 2 Hf"}, "along_the_path": {"before": {"eV_against_the_top_on_the_structures_mesh": -0.74, "parting_C2–H4_Å": 1.1, "bonded": "Hf to 3 Hf and 1 Si; C to 1 Hf (×2); H to 1 Hf (×2)"}, "top": {"eV_against_the_top_on_the_structures_mesh": 0.0, "parting_C2–H4_Å": 1.43, "bonded": "Hf to 1 Hf and 1 Si"}, "after": {"eV_against_the_top_on_the_structures_mesh": -0.85, "parting_C2–H4_Å": 2.54, "bonded": "Hf to 1 Hf and 1 Si; H to 1 Hf"}}, "at_the_top": {"bonds_to_the_slab_Å": {"Hf1–Si(s)": [2.78], "Hf1–Hf(s)": [3.46]}, "own_bonds_Å": {"Hf1–C2": 2.52, "Hf1–H4": 1.99, "Hf1–C6": 2.29, "C2–C6": 1.46, "Hf1–C7": 2.39, "C6–C7": 1.44, "Hf1–C9": 2.57, "C7–C9": 1.42, "Hf1–C11": 2.6, "C9–C11": 1.41, "Hf1–C13": 2.43, "C6–C13": 1.45, "C11–C13": 1.42, "Hf1–C19": 2.53, "C15–C19": 1.5, "Hf1–C20": 2.51, "C19–C20": 1.43, "Hf1–C22": 2.52, "C20–C22": 1.43, "Hf1–C24": 2.48, "C22–C24": 1.41, "Hf1–C26": 2.48, "C19–C26": 1.42, "C24–C26": 1.43}, "bader_charge_e": 0.22, "bader_charges_e": {"Hf1": 1.69, "C2": -0.12, "C6": -0.14, "C7": -0.16, "C9": -0.13, "C11": -0.14, "C13": -0.2, "C15": 0.03, "C19": -0.11, "C20": -0.22, "C22": -0.16, "C24": -0.15, "C26": -0.16}, "work_function_eV": {"clean": 4.4, "with_it": 3.73}, "d_band_centre_of_the_bonded_atoms_when_clean_eV": 1.36, "largest_move_of_a_slab_atom_Å": 0.12, "wavenumbers_cm-1": "967i 27 35 45 75 89 98 105 112 157 168 174 231 259 269 293 320 332 353 365 441 584 591 605 623 629 653 710 739 769 791 802 820 829 834 860 875 882 923 936 949 968 988 1014 1018 1019 1029 1036 1057 1067 1153 1194 1214 1219 1236 1320 1341 1366 1374 1375 1386 1399 1421 1426 1433 1442 1474 1551 2929 2933 2988 2990 3012 3065 3096 3096 3125 3128 3134 3143 3157", "structure_Å": "Hf1 0.00 0.00 2.61; C2 1.24 2.02 3.48; H3 1.88 2.75 2.99; H4 0.54 1.88 2.24; H5 0.64 2.47 4.28; C6 1.85 0.72 3.75; C7 1.29 -0.29 4.61; H8 0.78 -0.10 5.55; C9 1.49 -1.56 4.01; H10 1.18 -2.52 4.43; C11 2.19 -1.38 2.80; H12 2.51 -2.18 2.13; C13 2.43 0.01 2.63; H14 2.98 0.48 1.82; C15 -2.20 2.75 3.30; H16 -1.77 3.17 2.38; H17 -3.27 3.04 3.32; H18 -1.71 3.20 4.17; C19 -2.08 1.25 3.33; C20 -2.47 0.33 2.32; H21 -3.06 0.61 1.44; C22 -2.30 -1.00 2.82; H23 -2.62 -1.92 2.32; C24 -1.75 -0.90 4.12; H25 -1.50 -1.73 4.77; C26 -1.62 0.49 4.43; H27 -1.27 0.90 5.37; Hf(s) 0.77 1.67 -0.31; Si(s) -0.04 -0.98 0.01"}}, "notes": ["Whatever has over nine atoms other than H is in a wider cell than the rest. Each energy is taken against its own cell's clean slab."], "doubts": ["Some of these results are doubtful; see the notes after them."], "notes_on_the_results": {"doubts": ["Hf(cyclo[C(CH2)CHCHCHCH])(MeCp)* has a ring that lies on the slab, and holds its Hf by only one carbon, so it's well on the way to splitting."]}, "run_times": ["a search for a fragment's poses with the learned potential PET-MAD (123 atoms): 1,433 s on 16 vCPUs (AMD EPYC).", "a search for a step's saddles with the learned potential PET-MAD (123 atoms): 1,533 s on 16 vCPUs (Intel Xeon).", "rev-vdW-DF2 search for a saddle and its ends in our DFT code, with the learned potential PET-MAD choosing the steps, 2 runs (123 atoms): 3,659 to 5,448 s each on 16 vCPUs (AMD EPYC, Intel Xeon).", "rev-vdW-DF2 relaxation of a slab in our DFT code (96 atoms): 89 s on 16 vCPUs (AMD EPYC).", "rev-vdW-DF2 single point on a slab in our DFT code, with a search for lower electronic states, 3 runs (96 to 123 atoms): 130 to 505 s each on 16 vCPUs (AMD EPYC, Intel Xeon).", "r²SCAN+rVV10 single point on a slab in our DFT code, with a search for lower electronic states, 2 runs (96 to 123 atoms): 327 to 394 s each on 16 vCPUs (Intel Xeon).", "optB88-vdW single point on a slab in our DFT code, with a search for lower electronic states, 2 runs (96 to 123 atoms): 138 to 196 s each on 16 vCPUs (Intel Xeon).", "RPBE single point on a slab in our DFT code, with a search for lower electronic states, 2 runs (96 to 123 atoms): 66 to 125 s each on 16 vCPUs (AMD EPYC).", "searches for saddles and their ends with a learned potential, and not DFT (123 atoms): 23 s on one shared H100.", "rev-vdW-DF2 force constants of an adsorbate by finite differences in our DFT code, 5 runs (123 atoms): 1,604 to 4,608 s each on 16 vCPUs (Intel Xeon)."]}